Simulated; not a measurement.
{"formula": "NaTlTiF6", "space_group": "P312", "property": "refractive index and optical absorption", "method": {"name": "r²SCAN by independent particles, moved to HSE06's gap, without excitons, local fields, phonons or spin–orbit coupling", "program": "dft", "known_error": "In our tests on 54 crystals with direct gaps over 1.2 eV, it missed the refractive index measured below the gap by 3% on average, while Abbe numbers were about a quarter too high, and absorption near the edge was often only half the measured."}, "notes": ["If p, d or f levels of Tl form a band edge, spin–orbit coupling mixes them, which can brighten a weak or forbidden transition, though not one that parity forbids.", "The onsets share the error of HSE06's gap. We have no test on such crystals, and in our tests on other compounds of early transition metals HSE06 was usually wider than the measured gap, mostly an edge of absorption, by 0.4 to 1.0 eV.", "In our tests on five halides of Tl or Pb, HSE06's gap with the coupling was 0.4 to 1.0 eV narrower than the measured one.", "The remaining notes are on the crystal's structure and ground state.", "The gap of a halide in r²SCAN is typically 25 to 35% too narrow, by our tests."], "values": {"refractive_index_at_long_wavelengths": 1.57, "electronic_permittivity": 2.46, "refractive_index_at_589_nm": 1.59, "refractive_index_at_589_nm_by_polarisation": {"across c": 1.59, "along c": 1.6}, "birefringence_at_long_wavelengths": 0.005, "birefringence_at_589_nm": 0.007, "abbe_number": 34, "onset_of_direct_absorption_at_1_per_μm_eV": 5.1, "onset_above_band_gap_eV": 0.13, "onset_of_direct_absorption_at_10_per_μm_eV": 5.25, "direct_absorption_at_589_nm_per_μm": 0, "efficiency_of_an_ideal_solar_cell_0.5_μm_thick_by_direct_absorption_percent": 0.0}, "structure": {"cell": {"a": 5.678, "c": 5.662}, "sites": [["Na", "1a", 0, 0, 0], ["Tl", "1d", "1/3", "2/3", 0.5], ["Ti", "1e", "2/3", "1/3", 0], ["F", "6l", 0.3855, 0.0726, 0.811]], "relaxed_in": "r²SCAN", "starting_structure": "a calculated one from the Alexandria database"}, "ground_state": {"method": "r²SCAN", "program": "dft", "energy_above_hull_meV_per_atom": 22, "magnetic_order": "none"}, "notes_on_the_results": {"notes": ["Every transition is moved up by 1.07 eV, which makes the least direct gap 5.06 eV, as in HSE06. The band gap in HSE06 is 4.98 eV, and without phonons nothing is absorbed between the two.", "The transition across r²SCAN's least direct gap, at A, is weak: its Kane energy 2|p|²/m is 0.21 eV, as a mean over polarisations (0.27 across c and 0.10 along c). That is summed over the 3 transitions within about 0.03 eV of the lowest. The first transition at that point whose mean Kane energy is 1 eV or more lies 2.08 eV higher.", "The polarisations' onsets lie close together: their spread, from where one reaches 1 per μm to where all do, is 0.02 eV.", "Up to 12 eV, the mean ε₂, smoothed by 0.1 eV, has peaks of 1.8 at 5.4 eV, 6.3 at 7.3 eV and 2.8 at 9.2 eV."]}, "run_times": {"this_property": ["HSE06 single point with band energies (9 atoms, 4×4×4 k-mesh, bands at 2 k-points): 34 s on 16 vCPUs (Intel Xeon).", "r²SCAN single point with independent-particle optics (9 atoms, 5×5×5 k-mesh, 76 bands, k·p interpolation between the k-points): 35 s on 4 vCPUs (Intel Xeon).", "r²SCAN single point with independent-particle optics (9 atoms, 5×5×5 k-mesh, 1 k-point for the optics, 23 empty bands): 16 s on 4 vCPUs (Intel Xeon).", "Together these used 12 vCPU-minutes."]}}